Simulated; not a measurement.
{"fragment": "SiCl2F2", "formula": "SiCl2F2", "face": "C49-TiSi₂(021)", "about": "Part of a network of reactions for the thermal atomic layer deposition of TiSi2 on itself. The slab was cut from the crystal at rev-vdW-DF2's lattice (a = 3.537, b = 13.585, c = 3.572 Å), and is 8.6 Å thick, with its lowest 56% of atoms held and Si outermost. In rev-vdW-DF2 it had the lowest surface energy, by only 0.1%, of 34 endings of 9 low-index faces that aren't polar, each in its smallest cell, at chemical potentials midway between those of the film's equilibria with its two neighbouring solids. In rev-vdW-DF2's tests of this slab with Cl, CO and an adatom, a finer k-mesh than the energies' moved an energy of adsorption by up to 0.010 eV (0.7%), a wider cell (where the site was the same) by 0.01 eV (0.8%), and more held layers by 0.04 eV (3.3%), where the percentages are of those energies' mean size. By rev-vdW-DF2's static energies this ending would take up more Si even at the film's Si-poor limit, so a lone fragment here binds to a face that would probably be partly covered. The solid TiSi2 of a cycle's reactions is the usual form, against which this one's static energy is -0.015 eV an atom in rev-vdW-DF2. The film is taken to be this form of the crystal, though it may grow in another, or be amorphous.", "method": "Plane-wave PAW DFT. rev-vdW-DF2 made the structures and vibrations, from starts that learned potentials proposed, and r²SCAN+rVV10, optB88-vdW and RPBE are single points on those structures. optB88-vdW is close kin to rev-vdW-DF2, so their agreement shows little, and RPBE has no dispersion, so it binds large fragments too weakly. A star marks what is adsorbed. Each fragment is alone in its cell on a clean face, where a film that grows is crowded and rough. Energies are electronic, with no zero-point energy unless they say so. The slab is Ti30Si60, with its lowest 50 atoms held, in a cell of 1.36 nm² by 27.5 Å, with a dipole correction. Its k-mesh is 2×2 shifted for structures and 3×3 for energies, which are extrapolated from a Gaussian smearing of 0.2 eV. Each energy had a search for lower electronic states. rev-vdW-DF2's also tested for a magnet, and the other methods have spin only where it found one. Free molecules and solids were relaxed in rev-vdW-DF2 too, in cells and meshes of their own, and each method has one cutoff for them and the slab. Atoms count as bonded within 1.22 times the sum of their covalent radii plus 0.1 Å, and hollows of different stacking aren't told apart. Wavenumbers are with the slab held still, so by the reduced mass the stretch of a bond to one of its atoms is too low, by up to about half where that atom is much the lighter.", "search": "The learned potential PET-MAD relaxed 112 starts, which were made by bringing the free molecule down onto the face, so a form that lies behind a barrier isn't among them. It then tried 96 changes to the lowest. Another learned potential relaxed 144 more starts. DFT relaxed 5 of the proposed structures.", "known_errors": ["Against 9 binding energies of H, O and small molecules on Ru, Rh and Ir, derived from measurements, the mean absolute error was 0.33 eV (29% of the mean size) in rev-vdW-DF2, 0.49 (43%) in r²SCAN+rVV10, 0.33 (29%) in optB88-vdW and 0.29 (25%) in RPBE. In rev-vdW-DF2, all of them were too strong. RPBE's error is mostly that of NH₃ and two alkanes, which it binds too weakly or not at all. In rev-vdW-DF2, 7 differences between them of over 0.2 eV (0.61 on average) were 25% off, and 100% had the right sign. So rev-vdW-DF2 missed our pass mark (0.2 eV and 25%, with differences under 50% off and 85% right in sign). Trends between faces are barely tested. No measured case had a halogen, a precursor or a large ligand, or was on Mo or a compound.", "A random 75 early fragments were searched again, about three times as hard and from another seed. In rev-vdW-DF2 that found a state over 0.1 eV lower (3% of a mean formation energy) in 6 of them, by at most 0.8 eV. The larger ones among them had had about 50 to 65 starts on PET-MAD, where later ones have 112."], "adsorption_energy_eV": {"reaction": "SiCl2F2(g) → SiCl2F2*", "rev-vdW-DF2": -0.29, "r²SCAN+rVV10": -0.31, "optB88-vdW": -0.39, "RPBE": 0.14, "range": "0.53 eV, 188% of their mean size (0.10 eV without RPBE)", "signs": "differ, but only by RPBE's"}, "formation_energy_eV": {"reaction": "2 HF(g) + SiH4(g) + 2 HCl(g) → SiCl2F2* + 4 H2(g)", "rev-vdW-DF2": -4.42, "r²SCAN+rVV10": -4.73, "optB88-vdW": -4.67, "RPBE": -3.55, "range": "1.18 eV, 27% of their mean size (0.31 eV without RPBE)", "signs": "agree"}, "desorption": {"about": "Whole, by detailed balance with an ideal gas, assuming that every collision sticks with no barrier, on 15 sites a nm². It may react sooner. The adsorbate's atoms vibrate harmonically on a rigid slab, with imaginary modes and those under 50 cm⁻¹ raised to that, which understates the entropy of what is loosely bound.", "°C": [200, 300, 400], "rev-vdW-DF2_zero_point_change_on_adsorbing_eV": 0.02, "free_energy_of_adsorption_at_10_Pa_eV": {"r²SCAN+rVV10": [0.89, 1.13, 1.36], "optB88-vdW": [0.82, 1.05, 1.28]}, "log10_rate_constant_per_s": {"r²SCAN+rVV10": [13.3, 13.7, 14.0], "optB88-vdW": [12.5, 13.0, 13.4], "range": [0.8, 0.7, 0.6]}, "unbound_at_this_structure_or_too_weakly_bound_for_a_rate_in": ["rev-vdW-DF2", "RPBE"]}, "in_rev-vdW-DF2": {"bonded": "no bond to the slab", "bonds_to_the_slab_Å": "none, and the nearest contact is 3.67 Å", "own_bonds_Å": {"F1–Si2": 1.58, "Si2–F3": 1.59, "Si2–Cl4": 2.02, "Si2–Cl5": 2.02}, "bader_charge_e": -0.05, "bader_charges_e": {"F1": -0.83, "Si2": 3.11, "F3": -0.85, "Cl4": -0.74, "Cl5": -0.74}, "work_function_eV": {"clean": 4.95, "with_it": 4.99}, "largest_move_of_a_slab_atom_Å": 0.01, "wavenumbers_cm-1": "4i 8 14 28 33 36 162 196 257 294 305 490 624 864 939", "poses_and_their_eV_above_it_on_the_structures_mesh": [["no bond to the slab", 0.0], ["no bond to the slab", 0.04], ["no bond to the slab", 0.05]], "structure_Å": "F1 0.00 0.00 5.18; Si2 0.43 0.05 3.66; F3 -0.88 -0.15 2.79; Cl4 1.71 -1.48 3.29; Cl5 1.25 1.85 3.25"}, "run_times": ["a search for a fragment's poses with the learned potential PET-MAD (95 atoms): 520 s on 16 vCPUs (AMD EPYC).", "relaxations with a learned potential, and not DFT (95 atoms): 17 s on one shared H100.", "rev-vdW-DF2 relaxation of a slab, 6 runs (90 to 95 atoms): 52 to 370 s each on 16 vCPUs (AMD EPYC, Intel Xeon).", "rev-vdW-DF2 single point on a slab, with a search for lower electronic states, 3 runs (90 to 95 atoms): 22 to 836 s each on 16 vCPUs (AMD EPYC, Intel Xeon).", "r²SCAN+rVV10 single point on a slab, with a search for lower electronic states, 2 runs (90 to 95 atoms): 124 to 182 s each on 16 vCPUs (AMD EPYC).", "optB88-vdW single point on a slab, with a search for lower electronic states, 2 runs (90 to 95 atoms): 68 to 97 s each on 16 vCPUs (Intel Xeon).", "RPBE single point on a slab, with a search for lower electronic states, 2 runs (90 to 95 atoms): 38 to 44 s each on 16 vCPUs (AMD EPYC).", "rev-vdW-DF2 force constants of an adsorbate by finite differences in the DFT code (95 atoms): 1,636 s on 16 vCPUs (Intel Xeon)."]}